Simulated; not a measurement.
{"formula": "LaYZn2Ga2", "space_group": "P3m1", "property": "optical response and colour of a metal", "method": {"name": "r²SCAN", "program": "dft", "known_error": "In our tests on 21 metals, its reflectance near 633 nm missed the measured one by 4 percentage points in the median, but by 19 to 28 in copper, TiN and AuAl₂, and in an earlier test by 38 in VN."}, "notes": ["The spectrum is that of independent particles, without local fields or spin–orbit coupling. The free electrons' damping isn't calculated, but taken as 0.1 eV. The transitions between bands are smeared by 0.1 eV, and their lifetimes, which would smooth peaks and dips, are left out.", "A reflectance is a flat surface's at normal incidence, and the colour is that of its mirror reflection in daylight. They and ε are means over polarisations. The film is free-standing and has that mean ε, and the sunlight is AM1.5G. The sphere is far smaller than the wavelength, and a value for a range is a mean over photon energy.", "r²SCAN misplaces the f levels of La, so the transitions from or to them are unreliable.", "The lowest plasmon is taken as the first energy at which ε₁ rises through zero with an ε₂ under 2, or under 5 if that zero is sharp. The strongest peak of energy loss can lie far higher. Over 8 eV ε₁ often grazes zero, so the plasmon can be many eV wide, and another zero could have counted. Its energy hasn't been tested against measurement."], "structure": {"cell": {"a": 4.44, "c": 7.58}, "sites": [["La", "1a", 0, 0, 0], ["Y", "1a", 0, 0, 0.4978], ["Zn", "1b", "1/3", "2/3", 0.3015], ["Zn", "1c", "2/3", "1/3", 0.75], ["Ga", "1b", "1/3", "2/3", 0.7019], ["Ga", "1c", "2/3", "1/3", 0.2377]], "relaxed_in": "r²SCAN", "starting_structure": "a calculated one from the Open Quantum Materials Database"}, "values": {"unscreened_plasma_energy_of_free_electrons_eV": 2.16, "least_unscreened_plasma_energy_over_polarisations_eV": 1.12, "polarisation_of_plasmon_and_onset": "across c", "lowest_plasmon_eV": 13.12, "interband_onset_eV": null, "reflectance_percent": {"450 nm": 49, "550 nm": 52, "633 nm": 56, "650 nm": 57}, "permittivity_at_633_nm": {"ε1": -3.8, "ε2": 18}, "interband_ε2": {"0.5 eV": 3.0, "0.75 eV": 38, "1 eV": 47, "1.25 eV": 40, "1.5 eV": 32, "2 eV": 18, "3 eV": 13, "5 eV": 9.4}, "plasmonic_quality_−ε1/ε2_at_633_nm": 0.21, "colour_CIELAB": {"L*": 78, "a*": 1, "b*": 4, "C*": 4}, "sunlight_absorbed_by_an_opaque_piece_percent": 44, "daylight_through_a_10_nm_film_percent": 27, "width_of_hyperbolic_range_eV": 0.0, "absorption_of_a_small_sphere_in_water_um2_per_um3": {"400 to 700 nm": 16, "700 to 1350 nm": 4.1}, "mean_interband_ε2_from_800_to_2500_nm": 35}, "ground_state": {"method": "r²SCAN", "program": "dft", "energy_above_hull_meV_per_atom": 0, "magnetic_order": "none"}, "notes_on_the_results": {"notes": ["The free electrons' plasma energy is 2.16 eV (2.5 across c and 1.1 along c). The plasmon is given for light polarised across c, where the crystal conducts best. That polarisation's ε₁ first rises through zero at 0.41 eV, but with an ε₂ of 14 that is too damped to count as a plasmon. The lowest zero that is sharp, or has little loss, is the plasmon at 13.12 eV.", "Up to 8 eV, the mean ε₂ of the transitions between bands has a local peak of 52 at 0.9 eV. For light polarised across c, the ε₂ of the transitions between bands is already over 1 at 0.3 eV, the lowest energy that is looked at, so no onset is given. A clear window, in which it stays under 1 just above the plasmon, is looked for only where the plasmon lies under 5 eV.", "At 633 nm, by axis, ε is 1.8 + 16i across c and −15 + 23i along c. Depending on the polarisation, it reflects 48% across c and 70% along c, a contrast of 22 points.", "The absorption of a small sphere of it in water has no strong, clear peak between 0.5 and 5 eV, but rises to 62 μm² per μm³ by 5 eV. The sphere's plasmon needs ε₁ near −3.5 and a small ε₂.", "From 1.87 eV to 3.26 eV, ε₁ is negative for one polarisation and positive for another, and that is the widest of several such stretches. But to count as hyperbolic it has to be larger in size than ε₂ in both, and no such range is 0.05 eV wide. Within that stretch it comes nearest at 2.60 eV, where ε is 2.8 + 15i across c and −5.7 + 12i along c."]}, "run_times": {"this_property": ["r²SCAN single point with independent-particle optics (6 atoms, 576 k-points, 55 empty bands): 36 min on 4 vCPUs (AMD EPYC)."]}}